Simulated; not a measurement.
{"series": "Groups on a site of S, in monolayer SnS", "what_changes": "what is put in", "about": "These values are gathered from the members' own records, and the series may have further members that aren't given here. A pair of members is compared in the methods that have both. The methods disagree on it if two put it in opposite orders, each by more than any stated margin, and it's otherwise too close to tell if one is within that margin. Signs are counted likewise. A percentage is null where the mean size is within the margin. Agreement between methods doesn't show that they're right.", "quantities": [{"quantity": "the neutral defect's formation energy, with every element from its own phase, in eV", "methods_and_checks": ["Plane-wave DFT, of single defects or pairs in free-standing monolayers, in cells of 72 to 252 sites at Γ, with no spin–orbit coupling. Each charge's lowest shape and spin was searched for, and charged cells are corrected to a lone defect. HSE06, r²SCAN+rVV10 and rev-vdW-DF2 are relaxed on their own lattices. The screened hybrid, whose exact exchange follows the sheet's screening, is a single point on HSE06's structure. X_Y is X on a site of Y, v a vacancy, ad an adatom and i an interstitial. The levels missed their lab check, by about 15% of the gap against 12 that were measured on substrates, and ordered those no better than chance. HSE06's type of doping was right in 24 of 26 cases. No formation energy was checked against a measurement."], "members": [{"member": "CH_S", "HSE06": 3.53, "r²SCAN+rVV10": 3.42, "rev-vdW-DF2": 3.49}, {"member": "NH_S", "HSE06": 1.05, "r²SCAN+rVV10": 0.83, "rev-vdW-DF2": 0.96}, {"member": "OH_S", "HSE06": -0.54, "r²SCAN+rVV10": -0.74, "rev-vdW-DF2": -0.76}, {"member": "N₂_S", "note": "At the charge 0, r²SCAN+rVV10 has another shape or spin than HSE06, and rev-vdW-DF2 starts from that. At the charge 0 the same atoms were 1.5 eV lower as another defect, in HSE06, which isn't counted.", "HSE06": 3.72, "r²SCAN+rVV10": 3.24, "rev-vdW-DF2": 3.07}, {"member": "O₂_S", "note": "At the charge 0, r²SCAN+rVV10 has another shape or spin than HSE06, and rev-vdW-DF2 starts from that.", "HSE06": -2.45, "r²SCAN+rVV10": -2.95, "rev-vdW-DF2": -2.64}], "agreement": {"margin": 0.1, "all methods": {"on_each_member's_sign": {"agree": 5, "disagree": 0}, "on_each_pair's_order": {"agree": 9, "disagree": 1}}, "r²SCAN+rVV10 against HSE06": {"on_each_member's_sign": {"agree": 5, "disagree": 0}, "on_each_pair's_order": {"agree": 9, "disagree": 1}, "mean_difference": -0.302, "mean_absolute_difference_as_percent_of_the_mean_size": 13.4, "mean_absolute_difference_in_changes_between_members_as_percent_of_their_mean_size": 6.5}, "rev-vdW-DF2 against HSE06": {"on_each_member's_sign": {"agree": 5, "disagree": 0}, "on_each_pair's_order": {"agree": 9, "disagree": 1}, "mean_difference": -0.238, "mean_absolute_difference_as_percent_of_the_mean_size": 10.5, "mean_absolute_difference_in_changes_between_members_as_percent_of_their_mean_size": 8.2}}}, {"quantity": "the (+1/0) level, in eV above the middle of each method's own gap", "methods_and_checks": ["Plane-wave DFT, of single defects or pairs in free-standing monolayers, in cells of 72 to 252 sites at Γ, with no spin–orbit coupling. Each charge's lowest shape and spin was searched for, and charged cells are corrected to a lone defect. HSE06, r²SCAN+rVV10 and rev-vdW-DF2 are relaxed on their own lattices. The screened hybrid, whose exact exchange follows the sheet's screening, is a single point on HSE06's structure. X_Y is X on a site of Y, v a vacancy, ad an adatom and i an interstitial. The levels missed their lab check, by about 15% of the gap against 12 that were measured on substrates, and ordered those no better than chance. HSE06's type of doping was right in 24 of 26 cases. No formation energy was checked against a measurement."], "members": [{"member": "CH_S", "note": "HSE06's gap is 2.23 eV.", "HSE06": -0.26, "screened hybrid": -0.4, "r²SCAN+rVV10": -0.53, "rev-vdW-DF2": -0.3}, {"member": "NH_S", "note": "HSE06's gap is 2.23 eV. In HSE06 and the screened hybrid the perfect sheet's own level for trapped holes is deeper than this one or within 0.2 eV of it, so in this step the defect holds them little better, if at all. In HSE06 the charge +1 is never the lowest (negative U).", "HSE06": -1.13, "screened hybrid": -1.18, "r²SCAN+rVV10": -1.13}, {"member": "OH_S", "note": "HSE06's gap is 2.23 eV. In HSE06 the charge 0 is never the lowest (negative U).", "HSE06": 0.5, "screened hybrid": 0.4, "r²SCAN+rVV10": 0.34, "rev-vdW-DF2": 0.38}, {"member": "N₂_S", "note": "HSE06's gap is 2.23 eV. At the charge 0, r²SCAN+rVV10 has another shape or spin than HSE06, and rev-vdW-DF2 starts from that. At the charge +1 the same atoms were 0.8 eV lower as another defect, in HSE06, which isn't counted. At the charge 0 the same atoms were 1.5 eV lower as another defect, in HSE06, which isn't counted. In the screened hybrid the charge 0 is never the lowest (negative U).", "HSE06": 0.38, "screened hybrid": 0.31, "r²SCAN+rVV10": 0.12, "rev-vdW-DF2": 0.28}, {"member": "O₂_S", "note": "HSE06's gap is 2.23 eV. At the charge 0, r²SCAN+rVV10 has another shape or spin than HSE06, and rev-vdW-DF2 starts from that. In HSE06 the charge +1 is never the lowest (negative U).", "HSE06": -0.98, "screened hybrid": -1.04, "r²SCAN+rVV10": -1.05, "rev-vdW-DF2": -0.92}], "agreement": {"margin": 0.1, "all methods": {"on_each_member's_sign": {"agree": 5, "disagree": 0}, "on_each_pair's_order": {"agree": 8, "disagree": 0, "too_close_to_tell": 2}}, "screened hybrid against HSE06": {"on_each_member's_sign": {"agree": 5, "disagree": 0}, "on_each_pair's_order": {"agree": 9, "disagree": 0, "too_close_to_tell": 1}, "mean_difference": -0.084, "mean_absolute_difference_as_percent_of_the_mean_size": 12.9, "mean_absolute_difference_in_changes_between_members_as_percent_of_their_mean_size": 4.8}, "r²SCAN+rVV10 against HSE06": {"on_each_member's_sign": {"agree": 5, "disagree": 0}, "on_each_pair's_order": {"agree": 9, "disagree": 0, "too_close_to_tell": 1}, "mean_difference": -0.152, "mean_absolute_difference_as_percent_of_the_mean_size": 23.4, "mean_absolute_difference_in_changes_between_members_as_percent_of_their_mean_size": 15.8}, "rev-vdW-DF2 against HSE06": {"on_each_member's_sign": {"agree": 4, "disagree": 0}, "on_each_pair's_order": {"agree": 5, "disagree": 0, "too_close_to_tell": 1}, "mean_difference": -0.05, "mean_absolute_difference_as_percent_of_the_mean_size": 15.1, "mean_absolute_difference_in_changes_between_members_as_percent_of_their_mean_size": 11.8}}}, {"quantity": "the (0/-1) level, in eV above the middle of each method's own gap", "methods_and_checks": ["Plane-wave DFT, of single defects or pairs in free-standing monolayers, in cells of 72 to 252 sites at Γ, with no spin–orbit coupling. Each charge's lowest shape and spin was searched for, and charged cells are corrected to a lone defect. HSE06, r²SCAN+rVV10 and rev-vdW-DF2 are relaxed on their own lattices. The screened hybrid, whose exact exchange follows the sheet's screening, is a single point on HSE06's structure. X_Y is X on a site of Y, v a vacancy, ad an adatom and i an interstitial. The levels missed their lab check, by about 15% of the gap against 12 that were measured on substrates, and ordered those no better than chance. HSE06's type of doping was right in 24 of 26 cases. No formation energy was checked against a measurement."], "members": [{"member": "CH_S", "note": "HSE06's gap is 2.23 eV.", "HSE06": -0.18, "screened hybrid": -0.2, "r²SCAN+rVV10": -0.23, "rev-vdW-DF2": -0.19}, {"member": "NH_S", "note": "HSE06's gap is 2.23 eV. In HSE06 and the screened hybrid the perfect sheet's own level for trapped electrons is deeper than this one or within 0.2 eV of it, so in this step the defect holds them little better, if at all. In HSE06 the charge -1 is never the lowest (negative U).", "HSE06": 1.22, "screened hybrid": 1.2, "r²SCAN+rVV10": 1.06}, {"member": "OH_S", "note": "HSE06's gap is 2.23 eV. In HSE06 at the charge -1 the group has parted, so this level includes breaking its bond. In HSE06 the charge 0 is never the lowest (negative U).", "HSE06": 0.41, "screened hybrid": 0.33, "r²SCAN+rVV10": 0.18, "rev-vdW-DF2": 0.28}, {"member": "N₂_S", "note": "HSE06's gap is 2.23 eV. At the charge 0, r²SCAN+rVV10 has another shape or spin than HSE06, and rev-vdW-DF2 starts from that. At the charge -1, r²SCAN+rVV10 has another shape or spin than HSE06, and rev-vdW-DF2 starts from that. At the charge 0 the same atoms were 1.5 eV lower as another defect, in HSE06, which isn't counted. In the screened hybrid the charge 0 is never the lowest (negative U).", "HSE06": 0.46, "screened hybrid": 0.28, "r²SCAN+rVV10": 0.3, "rev-vdW-DF2": 0.31}, {"member": "O₂_S", "note": "HSE06's gap is 2.23 eV. At the charge 0, r²SCAN+rVV10 has another shape or spin than HSE06, and rev-vdW-DF2 starts from that. In HSE06 the charge -1 is never the lowest (negative U).", "HSE06": 0.69, "screened hybrid": 0.52, "r²SCAN+rVV10": 0.38, "rev-vdW-DF2": 0.23}], "agreement": {"margin": 0.1, "all methods": {"on_each_member's_sign": {"agree": 5, "disagree": 0}, "on_each_pair's_order": {"agree": 7, "disagree": 0, "too_close_to_tell": 3}}, "screened hybrid against HSE06": {"on_each_member's_sign": {"agree": 5, "disagree": 0}, "on_each_pair's_order": {"agree": 9, "disagree": 0, "too_close_to_tell": 1}, "mean_difference": -0.094, "mean_absolute_difference_as_percent_of_the_mean_size": 15.9, "mean_absolute_difference_in_changes_between_members_as_percent_of_their_mean_size": 15.3}, "r²SCAN+rVV10 against HSE06": {"on_each_member's_sign": {"agree": 5, "disagree": 0}, "on_each_pair's_order": {"agree": 8, "disagree": 0, "too_close_to_tell": 2}, "mean_difference": -0.182, "mean_absolute_difference_as_percent_of_the_mean_size": 30.7, "mean_absolute_difference_in_changes_between_members_as_percent_of_their_mean_size": 19.2}, "rev-vdW-DF2 against HSE06": {"on_each_member's_sign": {"agree": 4, "disagree": 0}, "on_each_pair's_order": {"agree": 3, "disagree": 0, "too_close_to_tell": 3}, "mean_difference": -0.188, "mean_absolute_difference_as_percent_of_the_mean_size": 43.1, "mean_absolute_difference_in_changes_between_members_as_percent_of_their_mean_size": 51.5}}}]}